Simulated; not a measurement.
{"formula": "Li2PuCl6", "space_group": "P4_2/mnm", "property": "Bader charges", "method": {"name": "r²SCAN+U (U = 1 eV on Pu), with Bader's analysis of the density", "program": "our DFT code", "known_error": "In our tests on over 100 crystals, our DFT code's and VASP's mean charges of an element differed by 0.01 e in the median, and by about 0.3 e at most, in perchlorates, where our DFT code's match a calculation with all the electrons."}, "notes": ["A Bader charge is not an oxidation state: in a salt it's usually smaller, and in an alloy it also counts how the atoms share the space.", "Our own script averages the atoms' charges, and gives any maximum of the density on a bond between two like atoms of a non-metal or metalloid to those atoms.", "The values leave out spin–orbit coupling.", "The remaining notes are on the crystal's structure and ground state.", "r²SCAN+U can choose the wrong magnetic order, or give one to a crystal that really has none."], "caution": "The crystal's structure or ground state is in some doubt; see the notes after the results.", "structure": {"cell": {"a": 6.143, "c": 11.543}, "sites": [["Li", "4e", 0, 0, 0.3338], ["Pu", "2a", 0, 0, 0], ["Cl", "4f", 0.302, 0.302, 0], ["Cl", "8j", 0.3023, 0.3023, 0.3302]], "relaxed_in": "r²SCAN+U (U = 1 eV on Pu)", "starting_structure": "a calculated one from the Alexandria database"}, "values": {"mean_charges_e": {"Li": 0.92, "Pu": 2.32, "Cl": -0.69}, "mean_basin_volumes_Å3": {"Li": 3.8, "Pu": 18.1, "Cl": 32.0}}, "ground_state": {"method": "r²SCAN+U", "program": "our DFT code", "energy_above_hull_meV_per_atom": 0, "magnetic_order": "ferromagnetic", "kind_of_order_is_decided_in_this_method": false}, "notes_on_the_results": {"notes": ["The remaining notes are on the crystal's structure and ground state.", "The ground state's moments on plutonium are the spins alone, without the orbital moments that spin–orbit coupling brings. The real moments on plutonium, and their order, may be quite different, or they may vanish.", "The magnetic order is undecided, since the lowest states are too close to rank with confidence.", "An order of the f orbitals strains the crystal by up to 0.8% and shifts atoms by up to 0.05 Å, which is averaged out in the structure that is given."]}, "run_times": {"this_property": ["Our DFT code, r²SCAN+U single point with Bader charges (18 atoms, 96 k-points, spin-polarised): 61 s on 16 vCPUs (Intel Xeon)."]}}